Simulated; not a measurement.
{"formula": "NbMoPt4", "space_group": "Pmmm", "property": "relaxed structure and formation energy", "method": {"name": "r²SCAN", "program": "our DFT code", "known_error": "On alloys and other crystals with few anions or none in our tests, it missed measured formation enthalpies by 0.05 eV per atom and volumes by 1.5% on average. Its competing phases and elements may have used any of our builds. Put on one zero, their energies agreed within 0.13 meV per atom in nine of ten, but about one magnetic run in fifty ended in another state."}, "notes": ["A learned potential took the relaxation's first steps, and DFT finished it. No distortion of lower symmetry was looked for, except any that an order of spins or orbitals brings, so the crystal may be unstable against one.", "The values with spin–orbit coupling rest on a further run, with no atom moved. All the others leave it out. In our tests on six compounds, our DFT code and VASP differed by 0.01 eV per atom on average in the coupling's effect on the formation energy.", "The hull is built from a list of measured and predicted phases of these elements, in the same method. Most of those were relaxed by a learned potential and then loosely by DFT, which in a few left the potential's cell as it was.", "In our tests the cohesive energies of 22 transition metals missed by 0.4 eV per atom on average, and a compound carries its elements' errors in proportion.", "The states at the Fermi level are averaged over about 0.1 eV.", "A label such as Pt1 counts that element's sites, in the structure's order.", "The formation energy is relative to bcc Nb, bcc Mo and fcc Pt.", "Our list of phases has no other structure of this formula, so none was compared."], "values": {"formation_energy_eV_per_atom": -0.579, "energy_above_hull_meV_per_atom": 19, "cohesive_energy_eV_per_atom": 6.38, "band_gap_eV": 0.0, "states_at_fermi_level_per_eV_per_atom": 0.54, "unenhanced_sommerfeld_coefficient_mJ_per_K2_per_mol_of_atoms": 1.27, "density_g_per_cm3": 17.35, "volume_Å3_per_atom": 15.46, "magnetic_order": "none", "formation_energy_with_spin_orbit_eV_per_atom": -0.56, "band_gap_with_spin_orbit_eV": 0.0, "states_at_fermi_level_with_spin_orbit_per_eV_per_atom": 0.55, "dimensions_of_bonding": 3, "is_polar": false, "nearest_neighbours_Å": {"Pt–Pt": 2.71, "Mo–Pt": 2.78, "Nb–Nb": 2.78}, "neighbours": {"Nb": "2 Nb at 2.78 Å and 10 Pt (8 at 2.80 and 2 at 2.85 Å) [cuboctahedron]", "Mo": "10 Pt (8 at 2.78 and 2 at 2.81 Å) and 2 Mo at 2.78 Å [cuboctahedron]", "Pt1": "7 Pt (1 at 2.71, 2 at 2.78 and 4 at 2.82 Å), 4 Mo at 2.78 Å and 1 Nb at 2.85 Å [cuboctahedron]", "Pt2": "7 Pt (2 at 2.78, 1 at 2.80 and 4 at 2.82 Å), 4 Nb at 2.80 Å and 1 Mo at 2.81 Å [cuboctahedron]"}, "lowest_mixture_of_other_formulas": [{"formula": "NbPt3", "space_group": "Pmmn", "share_of_atoms": 0.667, "formation_energy_eV_per_atom": -0.724, "structure_is_from": "the Materials Project"}, {"formula": "MoPt", "space_group": "Pmma", "share_of_atoms": 0.333, "formation_energy_eV_per_atom": -0.348, "structure_is_from": "the Materials Project"}], "energy_above_that_mixture_meV_per_atom": 19}, "structure": {"cell": {"a": 2.781, "b": 3.964, "c": 8.414}, "sites": [["Nb", "1a", 0, 0, 0], ["Mo", "1h", 0.5, 0.5, 0.5], ["Pt", "2q", 0, 0, 0.3388], ["Pt", "2t", 0.5, 0.5, 0.1664]], "relaxed_in": "r²SCAN", "before_relaxation": {"source": "a calculated one from the Open Quantum Materials Database", "space_group": "Pmmm", "cell": {"a": 2.796, "b": 3.97, "c": 8.457}, "sites": [["Nb", "1a", 0, 0, 0], ["Mo", "1h", 0.5, 0.5, 0.5], ["Pt", "2q", 0, 0, 0.3387], ["Pt", "2t", 0.5, 0.5, 0.1663]]}}, "notes_on_the_results": {"notes": ["No lower state came from starting with parallel or opposed spins."]}, "run_times": {"relaxation_and_ground_state": ["The learned potential PET-MAD, first guess at the structure, which DFT may not use (6 atoms): 12 s on 4 vCPUs (AMD EPYC).", "Our DFT code, r²SCAN single point, 13 runs: from 7 s (6 atoms, 324 k-points, light settings) to 31 s (12 atoms, 200 k-points, spin-polarised, light settings) on 4 vCPUs (AMD EPYC), summing to 3.6 min.", "Our DFT code, r²SCAN relaxation (6 atoms, 420 k-points, 5 steps): 16 s on 4 vCPUs (AMD EPYC).", "Our DFT code, r²SCAN relaxation (6 atoms, 936 k-points, 4 steps): 10 s on 16 vCPUs (AMD EPYC).", "Our DFT code, r²SCAN single point with band energies (6 atoms, 480 k-points, bands at 408 k-points): 8 s on 16 vCPUs (AMD EPYC).", "Our DFT code, r²SCAN single point with density of states (6 atoms, 216 k-points, 1,728-point k-mesh for the density of states): 17 s on 4 vCPUs (AMD EPYC).", "Our DFT code, r²SCAN+SOC single point with density of states (6 atoms, 216 k-points, 1,728-point k-mesh for the density of states): 19 s on 16 vCPUs (AMD EPYC).", "Together these used 27 vCPU-minutes."]}}